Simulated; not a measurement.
{"series": "Ni(EtCp)* → Ni(cyclo[C(CHCH3)CHCHCHCH])* + H* (EtCp is ethylcyclopentadienyl, C7H9), on the clean faces of conductors", "what_changes": "the face", "about": "These values are gathered from the members' own records, and the series may have further members that aren't given here. A pair of members is compared in the methods that have both. The methods disagree on it if two put it in opposite orders, each by more than any stated margin, and it's otherwise too close to tell if one is within that margin. Signs are counted likewise. A percentage is null where the mean size is within the margin. Agreement between methods doesn't show that they're right.", "quantities": [{"quantity": "the reaction's energy, in eV", "methods_and_checks": ["Plane-wave PAW DFT. rev-vdW-DF2 made the structures and vibrations, from starts that learned potentials proposed, and r²SCAN+rVV10, optB88-vdW and RPBE are single points on those structures. optB88-vdW is close kin to rev-vdW-DF2, so their agreement shows little, and RPBE has no dispersion, so it binds large fragments too weakly. A star marks what is adsorbed. Each fragment is alone in its cell on a clean face, where a film that grows is crowded and rough. Energies are electronic, with no zero-point energy unless they say so. Against 9 binding energies of H, O and small molecules on Ru, Rh and Ir, derived from measurements, the mean absolute error was 0.33 eV (29% of the mean size) in rev-vdW-DF2, 0.49 (43%) in r²SCAN+rVV10, 0.33 (29%) in optB88-vdW and 0.29 (25%) in RPBE. In rev-vdW-DF2, all of them were too strong. RPBE's error is mostly that of NH₃ and two alkanes, which it binds too weakly or not at all. In rev-vdW-DF2, 7 differences between them of over 0.2 eV (0.61 on average) were 25% off, and 100% had the right sign. So rev-vdW-DF2 missed our pass mark (0.2 eV and 25%, with differences under 50% off and 85% right in sign). Trends between faces are barely tested. No measured case had a halogen, a precursor or a large ligand, or was on Mo or a compound. In all 26 whole reactions that were checked against tabulated enthalpies (of metal halides, carbonyls and RuO₄), all four methods put the way from the gaseous precursor to the film too far uphill, by a mean 1.6 to 1.9 eV a molecule (47% to 57% of the mean size). Their spread doesn't show this error, and how it's shared among the steps is unknown."], "members": [{"member": "Ni(111)", "note": "Ni(cyclo[C(CHCH3)CHCHCHCH])* has a ring that lies on the slab, and holds its Ni by only one carbon, so it's well on the way to splitting.", "rev-vdW-DF2": -0.07, "r²SCAN+rVV10": 0.04, "optB88-vdW": 0.12, "RPBE": 0.92}, {"member": "NiAl(100)", "rev-vdW-DF2": -0.25, "r²SCAN+rVV10": -0.21, "optB88-vdW": -0.33, "RPBE": 0.21}, {"member": "NiAl(110)", "rev-vdW-DF2": 0.62, "r²SCAN+rVV10": 0.63, "optB88-vdW": 0.64, "RPBE": 0.87}, {"member": "NiSi(010)", "note": "Ni(cyclo[C(CHCH3)CHCHCHCH])* is 0.14 eV higher in rev-vdW-DF2 in the lowest pose found with no bond past the usual limit.", "rev-vdW-DF2": -0.39, "r²SCAN+rVV10": -0.63, "optB88-vdW": -0.39, "RPBE": -0.08}, {"member": "NiSi(111)", "rev-vdW-DF2": -0.65, "r²SCAN+rVV10": -0.82, "optB88-vdW": -0.63, "RPBE": -0.5}, {"member": "NiSi₂(111)", "rev-vdW-DF2": -0.09, "r²SCAN+rVV10": -0.2, "optB88-vdW": -0.13, "RPBE": 0.06}, {"member": "Ni₂Al₃(10-11)", "rev-vdW-DF2": -0.17, "r²SCAN+rVV10": -0.16, "optB88-vdW": -0.21, "RPBE": -0.01}, {"member": "δ-Ni₂Si(100)", "rev-vdW-DF2": -0.26, "r²SCAN+rVV10": -0.21, "optB88-vdW": -0.26, "RPBE": -0.14}], "agreement": {"margin": 0.05, "all methods but RPBE": {"on_each_member's_sign": {"agree": 7, "disagree": 1}, "on_each_pair's_order": {"agree": 21, "disagree": 0, "too_close_to_tell": 7}}, "all methods": {"on_each_member's_sign": {"agree": 4, "disagree": 3, "too_close_to_tell": 1}, "on_each_pair's_order": {"agree": 19, "disagree": 4, "too_close_to_tell": 5}}, "r²SCAN+rVV10 against rev-vdW-DF2": {"on_each_member's_sign": {"agree": 7, "disagree": 0, "too_close_to_tell": 1}, "on_each_pair's_order": {"agree": 21, "disagree": 0, "too_close_to_tell": 7}, "mean_difference": -0.0375, "mean_absolute_difference_as_percent_of_the_mean_size": 29.6, "mean_absolute_difference_in_changes_between_members_as_percent_of_their_mean_size": 36.1}, "optB88-vdW against rev-vdW-DF2": {"on_each_member's_sign": {"agree": 7, "disagree": 1}, "on_each_pair's_order": {"agree": 25, "disagree": 0, "too_close_to_tell": 3}, "mean_difference": 0.00875, "mean_absolute_difference_as_percent_of_the_mean_size": 15.6, "mean_absolute_difference_in_changes_between_members_as_percent_of_their_mean_size": 21.4}, "RPBE against rev-vdW-DF2": {"on_each_member's_sign": {"agree": 4, "disagree": 3, "too_close_to_tell": 1}, "on_each_pair's_order": {"agree": 22, "disagree": 3, "too_close_to_tell": 3}, "mean_difference": 0.324, "mean_absolute_difference_as_percent_of_the_mean_size": 103.6, "mean_absolute_difference_in_changes_between_members_as_percent_of_their_mean_size": 74.1}}}, {"quantity": "the barrier, as the rise from the reactants to the highest of them, the top and the products, in eV", "methods_and_checks": ["Plane-wave PAW DFT. rev-vdW-DF2 made the structures and vibrations, from starts that learned potentials proposed, and r²SCAN+rVV10, optB88-vdW and RPBE are single points on those structures. optB88-vdW is close kin to rev-vdW-DF2, so their agreement shows little, and RPBE has no dispersion, so it binds large fragments too weakly. A star marks what is adsorbed. Each fragment is alone in its cell on a clean face, where a film that grows is crowded and rough. Energies are electronic, with no zero-point energy unless they say so. Against 15 barriers of small molecules on Ru, Rh, Ir and NiAl, derived from measurements (three are those of functionals that match molecular beams, one of them RPBE), the mean absolute error was 0.41 eV (46% of the mean size) in rev-vdW-DF2, 0.50 (55%) in r²SCAN+rVV10, 0.35 (39%) in optB88-vdW and 0.16 (18%) in RPBE. On average rev-vdW-DF2 put the 7 from the gas 0.56 eV (77%) too low, the 5 splittings on the surface 0.29 eV (31%) too low and the 3 recombinations 0.28 eV (22%) too high. In rev-vdW-DF2, 29 differences between them of over 0.2 eV (0.87 on average) were 58% off, and 86% had the right sign. So rev-vdW-DF2 missed our pass mark (0.2 eV and 25%, with differences under 50% off and 85% right in sign). RPBE met it. Trends between faces are barely tested. No measured case had a halogen, a precursor or a large ligand, or was on Mo or a silicide. In all 26 whole reactions that were checked against tabulated enthalpies (of metal halides, carbonyls and RuO₄), all four methods put the way from the gaseous precursor to the film too far uphill, by a mean 1.6 to 1.9 eV a molecule (47% to 57% of the mean size). Their spread doesn't show this error, and how it's shared among the steps is unknown."], "members": [{"member": "Ni(111)", "note": "Ni(cyclo[C(CHCH3)CHCHCHCH])* has a ring that lies on the slab, and holds its Ni by only one carbon, so it's well on the way to splitting.", "rev-vdW-DF2": 0.76, "r²SCAN+rVV10": 0.82, "optB88-vdW": 0.84, "RPBE": 1.08}, {"member": "NiAl(100)", "rev-vdW-DF2": 0.77, "r²SCAN+rVV10": 0.95, "optB88-vdW": 0.71, "RPBE": 1.22}, {"member": "NiAl(110)", "rev-vdW-DF2": 1.03, "r²SCAN+rVV10": 1.07, "optB88-vdW": 1.06, "RPBE": 1.18}, {"member": "NiSi(010)", "note": "Ni(cyclo[C(CHCH3)CHCHCHCH])* is 0.14 eV higher in rev-vdW-DF2 in the lowest pose found with no bond past the usual limit. ", "rev-vdW-DF2": 0.69, "r²SCAN+rVV10": 0.72, "optB88-vdW": 0.7, "RPBE": 0.91}, {"member": "NiSi(111)", "rev-vdW-DF2": 0.71, "r²SCAN+rVV10": 0.72, "optB88-vdW": 0.7, "RPBE": 0.73}, {"member": "NiSi₂(111)", "rev-vdW-DF2": 0.93, "r²SCAN+rVV10": 0.99, "optB88-vdW": 0.92, "RPBE": 0.94}, {"member": "Ni₂Al₃(10-11)", "rev-vdW-DF2": 1.09, "r²SCAN+rVV10": 1.26, "optB88-vdW": 1.06, "RPBE": 1.14}, {"member": "δ-Ni₂Si(100)", "rev-vdW-DF2": 0.24, "r²SCAN+rVV10": 0.28, "optB88-vdW": 0.27, "RPBE": 0.32}], "agreement": {"margin": 0.05, "all methods but RPBE": {"on_each_member's_sign": {"agree": 8, "disagree": 0}, "on_each_pair's_order": {"agree": 21, "disagree": 1, "too_close_to_tell": 6}}, "all methods": {"on_each_member's_sign": {"agree": 8, "disagree": 0}, "on_each_pair's_order": {"agree": 17, "disagree": 4, "too_close_to_tell": 7}}, "r²SCAN+rVV10 against rev-vdW-DF2": {"on_each_member's_sign": {"agree": 8, "disagree": 0}, "on_each_pair's_order": {"agree": 24, "disagree": 0, "too_close_to_tell": 4}, "mean_difference": 0.0737, "mean_absolute_difference_as_percent_of_the_mean_size": 9.5, "mean_absolute_difference_in_changes_between_members_as_percent_of_their_mean_size": 23.7}, "optB88-vdW against rev-vdW-DF2": {"on_each_member's_sign": {"agree": 8, "disagree": 0}, "on_each_pair's_order": {"agree": 22, "disagree": 0, "too_close_to_tell": 6}, "mean_difference": 0.005, "mean_absolute_difference_as_percent_of_the_mean_size": 4.2, "mean_absolute_difference_in_changes_between_members_as_percent_of_their_mean_size": 17.1}, "RPBE against rev-vdW-DF2": {"on_each_member's_sign": {"agree": 8, "disagree": 0}, "on_each_pair's_order": {"agree": 19, "disagree": 3, "too_close_to_tell": 6}, "mean_difference": 0.162, "mean_absolute_difference_as_percent_of_the_mean_size": 20.9, "mean_absolute_difference_in_changes_between_members_as_percent_of_their_mean_size": 62.0}}}]}